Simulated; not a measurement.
{"series": "On surfaces of HfF₄, Zn(CH₃)₂ hands one CH₃ to a metal atom, and leaves with one of the surface's halogen atoms", "what_changes": "the face or the site", "about": "These values are gathered from the members' own records, and the series may have further members that aren't given here. A pair of members is compared in the methods that have both. The methods disagree on it if two put it in opposite orders, each by more than any stated margin, and it's otherwise too close to tell if one is within that margin. Signs are counted likewise. A percentage is null where the mean size is within the margin. Agreement between methods doesn't show that they're right.", "quantities": [{"quantity": "the largest rise on the whole way from the reactants to the products, any desorption included, in eV", "methods_and_checks": ["A model of a step in thermal atomic layer etching. Materials and reagents are varied systematically, so this pair needn't be a known or workable etch. A star marks what is bound to the surface. Each gas is the one written molecule, though some would condense or form dimers, as those of Al and Ga do strongly. Plane-wave PAW DFT on slabs in the DFT code, with no zero-point terms. A learned potential proposed the structures, r²SCAN+rVV10 converged them, and any other method is a single point on those. This sort missed our check against the temperatures at which chlorosilanes begin to exchange Cl for F on fluoride powders, which tests only an order. Over 14 cases, the path's highest point over the free reagent in r²SCAN+rVV10 put 16 of 22 like pairs (73%) in the measured order, where the mark was 75% and chance gives 50%. No other reagent or sort of surface was tested. Si(CH₃)₄, which doesn't react, lay above SiCl₄ on 5 of the 5 fluorides that have both values, where the mark was 5 of 6. No single step's measured barrier was found. RPBE has no dispersion term, so can put a state that dispersion binds, as it does a large adsorbed molecule, far too high. The methods' agreement is therefore also counted without it. A search with twice the effort and another seed led DFT to a highest saddle or a product over 0.1 eV lower in 8 of 28 repeated cases (by up to 1.19 eV), and to another sort of outcome in 3. On bare oxides alone, it found a lower one in 4 of 7. "], "members": [{"member": "HfF₄(100)", "note": "F* + Zn(CH₃)₂ → CH₃* + ZnF(CH₃). Zn goes to a terminal F of the same Hf atom. In r²SCAN+rVV10 this path's own products lie 1.9 eV above the saddle. Only a part of the step has a saddle, so this path may rise further. Its own record lists a doubt.", "r²SCAN+rVV10": 2.04, "HSE06-D3(BJ)": 1.9, "rev-vdW-DF2": 1.75, "RPBE": 1.26, "ωB97M-V": 1.98}, {"member": "amorphous HfF₄", "note": "F* + Zn(CH₃)₂ → CH₃* + ZnF(CH₃). Zn goes to a terminal F of the same Hf atom. In r²SCAN+rVV10 this path's own products lie 1.7 eV above the saddle. Its own record lists a doubt.", "r²SCAN+rVV10": 1.92, "HSE06-D3(BJ)": 1.75, "rev-vdW-DF2": 1.48, "RPBE": 1.08, "ωB97M-V": 1.87}], "agreement": {"margin": 0.03, "all methods but RPBE": {"on_each_member's_sign": {"agree": 2, "disagree": 0}, "on_each_pair's_order": {"agree": 1, "disagree": 0}}, "all methods": {"on_each_member's_sign": {"agree": 2, "disagree": 0}, "on_each_pair's_order": {"agree": 1, "disagree": 0}}, "HSE06-D3(BJ) against r²SCAN+rVV10": {"on_each_member's_sign": {"agree": 2, "disagree": 0}, "on_each_pair's_order": {"agree": 1, "disagree": 0}, "mean_difference": -0.155, "mean_absolute_difference_as_percent_of_the_mean_size": 7.8, "mean_absolute_difference_in_changes_between_members_as_percent_of_their_mean_size": 25.0}, "rev-vdW-DF2 against r²SCAN+rVV10": {"on_each_member's_sign": {"agree": 2, "disagree": 0}, "on_each_pair's_order": {"agree": 1, "disagree": 0}, "mean_difference": -0.365, "mean_absolute_difference_as_percent_of_the_mean_size": 18.4, "mean_absolute_difference_in_changes_between_members_as_percent_of_their_mean_size": 125.0}, "ωB97M-V against r²SCAN+rVV10": {"on_each_member's_sign": {"agree": 2, "disagree": 0}, "on_each_pair's_order": {"agree": 1, "disagree": 0}, "mean_difference": -0.055, "mean_absolute_difference_as_percent_of_the_mean_size": 2.8, "mean_absolute_difference_in_changes_between_members_as_percent_of_their_mean_size": 8.3}, "RPBE against r²SCAN+rVV10": {"on_each_member's_sign": {"agree": 2, "disagree": 0}, "on_each_pair's_order": {"agree": 1, "disagree": 0}, "mean_difference": -0.81, "mean_absolute_difference_as_percent_of_the_mean_size": 40.9, "mean_absolute_difference_in_changes_between_members_as_percent_of_their_mean_size": 50.0}}}, {"quantity": "the adsorption energy, in eV", "methods_and_checks": ["A model of a step in thermal atomic layer etching. Materials and reagents are varied systematically, so this pair needn't be a known or workable etch. A star marks what is bound to the surface. Each gas is the one written molecule, though some would condense or form dimers, as those of Al and Ga do strongly. Plane-wave PAW DFT on slabs in the DFT code, with no zero-point terms. A learned potential proposed the structures, r²SCAN+rVV10 converged them, and any other method is a single point on those. This sort missed our check against the temperatures at which chlorosilanes begin to exchange Cl for F on fluoride powders, which tests only an order. Over 14 cases, the path's highest point over the free reagent in r²SCAN+rVV10 put 16 of 22 like pairs (73%) in the measured order, where the mark was 75% and chance gives 50%. No other reagent or sort of surface was tested. Si(CH₃)₄, which doesn't react, lay above SiCl₄ on 5 of the 5 fluorides that have both values, where the mark was 5 of 6. No single step's measured barrier was found. RPBE has no dispersion term, so can put a state that dispersion binds, as it does a large adsorbed molecule, far too high. The methods' agreement is therefore also counted without it. A search with twice the effort and another seed led DFT to a highest saddle or a product over 0.1 eV lower in 8 of 28 repeated cases (by up to 1.19 eV), and to another sort of outcome in 3. On bare oxides alone, it found a lower one in 4 of 7. "], "members": [{"member": "HfF₄(100)", "note": "F* + Zn(CH₃)₂ → CH₃* + ZnF(CH₃). Its own record lists a doubt.", "r²SCAN+rVV10": -0.87, "HSE06-D3(BJ)": -0.78, "rev-vdW-DF2": -0.58, "RPBE": 0.28, "ωB97M-V": -0.84}, {"member": "amorphous HfF₄", "note": "F* + Zn(CH₃)₂ → CH₃* + ZnF(CH₃). The gas is bound as an adduct, by its Zn to the surface's F. Its own record lists a doubt.", "r²SCAN+rVV10": -0.71, "HSE06-D3(BJ)": -0.63, "rev-vdW-DF2": -0.36, "RPBE": 0.52, "ωB97M-V": -0.62}], "agreement": {"margin": 0.03, "all methods but RPBE": {"on_each_member's_sign": {"agree": 2, "disagree": 0}, "on_each_pair's_order": {"agree": 1, "disagree": 0}}, "all methods": {"on_each_member's_sign": {"agree": 0, "disagree": 2}, "on_each_pair's_order": {"agree": 1, "disagree": 0}}, "HSE06-D3(BJ) against r²SCAN+rVV10": {"on_each_member's_sign": {"agree": 2, "disagree": 0}, "on_each_pair's_order": {"agree": 1, "disagree": 0}, "mean_difference": 0.085, "mean_absolute_difference_as_percent_of_the_mean_size": 10.8, "mean_absolute_difference_in_changes_between_members_as_percent_of_their_mean_size": 6.3}, "rev-vdW-DF2 against r²SCAN+rVV10": {"on_each_member's_sign": {"agree": 2, "disagree": 0}, "on_each_pair's_order": {"agree": 1, "disagree": 0}, "mean_difference": 0.32, "mean_absolute_difference_as_percent_of_the_mean_size": 40.5, "mean_absolute_difference_in_changes_between_members_as_percent_of_their_mean_size": 37.5}, "ωB97M-V against r²SCAN+rVV10": {"on_each_member's_sign": {"agree": 2, "disagree": 0}, "on_each_pair's_order": {"agree": 1, "disagree": 0}, "mean_difference": 0.06, "mean_absolute_difference_as_percent_of_the_mean_size": 7.6, "mean_absolute_difference_in_changes_between_members_as_percent_of_their_mean_size": 37.5}, "RPBE against r²SCAN+rVV10": {"on_each_member's_sign": {"agree": 0, "disagree": 2}, "on_each_pair's_order": {"agree": 1, "disagree": 0}, "mean_difference": 1.19, "mean_absolute_difference_as_percent_of_the_mean_size": 150.6, "mean_absolute_difference_in_changes_between_members_as_percent_of_their_mean_size": 50.0}}}, {"quantity": "the reaction energy, in eV", "methods_and_checks": ["A model of a step in thermal atomic layer etching. Materials and reagents are varied systematically, so this pair needn't be a known or workable etch. A star marks what is bound to the surface. Each gas is the one written molecule, though some would condense or form dimers, as those of Al and Ga do strongly. Plane-wave PAW DFT on slabs in the DFT code, with no zero-point terms. A learned potential proposed the structures, r²SCAN+rVV10 converged them, and any other method is a single point on those. This sort missed our check against the temperatures at which chlorosilanes begin to exchange Cl for F on fluoride powders, which tests only an order. Over 14 cases, the path's highest point over the free reagent in r²SCAN+rVV10 put 16 of 22 like pairs (73%) in the measured order, where the mark was 75% and chance gives 50%. No other reagent or sort of surface was tested. Si(CH₃)₄, which doesn't react, lay above SiCl₄ on 5 of the 5 fluorides that have both values, where the mark was 5 of 6. No single step's measured barrier was found. RPBE has no dispersion term, so can put a state that dispersion binds, as it does a large adsorbed molecule, far too high. The methods' agreement is therefore also counted without it. A search with twice the effort and another seed led DFT to a highest saddle or a product over 0.1 eV lower in 8 of 28 repeated cases (by up to 1.19 eV), and to another sort of outcome in 3. On bare oxides alone, it found a lower one in 4 of 7. "], "members": [{"member": "HfF₄(100)", "note": "F* + Zn(CH₃)₂ → CH₃* + ZnF(CH₃). Its own record lists a doubt.", "r²SCAN+rVV10": 1.17, "HSE06-D3(BJ)": 1.12, "rev-vdW-DF2": 1.17, "RPBE": 1.26, "ωB97M-V": 1.15}, {"member": "amorphous HfF₄", "note": "F* + Zn(CH₃)₂ → CH₃* + ZnF(CH₃). Its own record lists a doubt.", "r²SCAN+rVV10": 1.21, "HSE06-D3(BJ)": 1.11, "rev-vdW-DF2": 1.12, "RPBE": 1.08, "ωB97M-V": 1.19}], "agreement": {"margin": 0.03, "all methods but RPBE": {"on_each_member's_sign": {"agree": 2, "disagree": 0}, "on_each_pair's_order": {"agree": 0, "disagree": 1}}, "all methods": {"on_each_member's_sign": {"agree": 2, "disagree": 0}, "on_each_pair's_order": {"agree": 0, "disagree": 1}}, "HSE06-D3(BJ) against r²SCAN+rVV10": {"on_each_member's_sign": {"agree": 2, "disagree": 0}, "on_each_pair's_order": {"agree": 0, "disagree": 0, "too_close_to_tell": 1}, "mean_difference": -0.075, "mean_absolute_difference_as_percent_of_the_mean_size": 6.3, "mean_absolute_difference_in_changes_between_members_as_percent_of_their_mean_size": 125.0}, "rev-vdW-DF2 against r²SCAN+rVV10": {"on_each_member's_sign": {"agree": 2, "disagree": 0}, "on_each_pair's_order": {"agree": 0, "disagree": 1}, "mean_difference": -0.045, "mean_absolute_difference_as_percent_of_the_mean_size": 3.8, "mean_absolute_difference_in_changes_between_members_as_percent_of_their_mean_size": 225.0}, "ωB97M-V against r²SCAN+rVV10": {"on_each_member's_sign": {"agree": 2, "disagree": 0}, "on_each_pair's_order": {"agree": 1, "disagree": 0}, "mean_difference": -0.02, "mean_absolute_difference_as_percent_of_the_mean_size": 1.7, "mean_absolute_difference_in_changes_between_members_as_percent_of_their_mean_size": 0.0}, "RPBE against r²SCAN+rVV10": {"on_each_member's_sign": {"agree": 2, "disagree": 0}, "on_each_pair's_order": {"agree": 0, "disagree": 1}, "mean_difference": -0.02, "mean_absolute_difference_as_percent_of_the_mean_size": 9.2, "mean_absolute_difference_in_changes_between_members_as_percent_of_their_mean_size": 550.0}}}]}